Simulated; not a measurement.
{"formula": "Y2Au4Al3", "space_group": "Cmce", "property": "Bader charges", "method": {"name": "r²SCAN, with Bader's analysis of the density", "program": "our DFT code", "known_error": "In our tests on over 100 crystals, our DFT code's and VASP's mean charges of an element differed by 0.01 e in the median, and by about 0.3 e at most, in perchlorates, where our DFT code's match a calculation with all the electrons."}, "notes": ["Sites are numbered by element in the order of the structure's list, and are given only where an element's atoms differ by 0.05 e or more.", "A Bader charge is not an oxidation state: in a salt it's usually smaller, and in an alloy it also counts how the atoms share the space.", "Our own script averages the atoms' charges, and gives any maximum of the density on a bond between two like atoms of a non-metal or metalloid to those atoms.", "Electrons between the atoms, as in an electride, count as an atom's unless the density has a maximum there.", "The values leave out spin–orbit coupling."], "structure": {"cell": {"a": 5.779, "b": 15.632, "c": 7.637}, "sites": [["Y", "8f", 0, 0.1053, 0.4038], ["Au", "8e", 0.25, 0.4398, 0.25], ["Au", "8f", 0, 0.1789, 0.0266], ["Al", "4a", 0, 0, 0], ["Al", "8e", 0.25, 0.2695, 0.25]], "relaxed_in": "r²SCAN", "starting_structure": "a calculated one from the Alexandria database"}, "values": {"mean_charges_e": {"Y": 1.76, "Au": -2.07, "Al": 1.59}, "charges_of_unlike_sites_e": {"Au1": -1.77, "Au2": -2.37, "Al1": 1.7, "Al2": 1.53}, "mean_basin_volumes_Å3": {"Y": 15.4, "Au": 28.9, "Al": 8.7}}, "ground_state": {"method": "r²SCAN", "program": "our DFT code", "energy_above_hull_meV_per_atom": 45, "magnetic_order": "none"}, "run_times": {"this_property": ["Our DFT code, r²SCAN single point with Bader charges (18 atoms, 320 k-points): 33 s on 16 vCPUs (Intel Xeon)."]}}